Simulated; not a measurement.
{"formula": "RbInMo2O8", "space_group": "P-3m1", "property": "elastic stiffness", "method": {"name": "r²SCAN, from the stresses under strains of about 1% with the atoms relaxed, at 0 K", "program": "dft", "known_error": "In our tests of r²SCAN on semiconductors and insulators without moments, the bulk modulus was typically 6% from the measured one (167 crystals), and the shear modulus 4%, mostly too high (57)."}, "notes": ["The constants are the independent ones, in Voigt's notation, with x along a and y in the plane of a and b.", "The first three moduli are a polycrystal's, as Hill's means of Reuss's and Voigt's bounds, and they give the sound speeds and the Debye temperature. The hydrostatic bulk modulus is a single crystal's, in the limit of zero pressure. The minimum conductivity is Cahill's estimate of what vibrations alone would carry in the same solid fully disordered, at high temperature, and isn't the crystal's.", "An elastically stable crystal can still have unstable vibrations.", "The remaining notes are on the crystal's structure and ground state.", "A real form can lie above another if it is made at high pressure or temperature. DFT can also misrank two forms, as r²SCAN puts rutile above anatase, and hcp Co above bcc.", "In a wide-gap oxide of Ti, V, Nb, Ta, Mo or W, the gap in r²SCAN is typically 0 to 15% below the measured edge of absorption, by our tests."], "caution": "Some of these results are doubtful; see the notes after them.", "structure": {"cell": {"a": 5.855, "c": 7.593}, "sites": [["Rb", "1a", 0, 0, 0], ["In", "1b", 0, 0, 0.5], ["Mo", "2d", "1/3", "2/3", 0.2559], ["O", "2d", "1/3", "2/3", 0.0294], ["O", "6i", 0.1667, 0.8333, 0.3292]], "relaxed_in": "r²SCAN", "starting_structure": "a calculated one from the Materials Project"}, "values": {"bulk_modulus_GPa": 32.2, "shear_modulus_GPa": 17.7, "young_modulus_GPa": 45.0, "poisson_ratio": 0.27, "elastically_stable": true, "elastic_constants_GPa": {"C11": 84.3, "C12": 39.0, "C13": 14.4, "C33": 31.6, "C44": 14.2, "C14": 3.7}, "density_g_per_cm3": 3.83, "hydrostatic_bulk_modulus_GPa": 27.0, "bulk_modulus_bounds_GPa": [27.0, 37.3], "shear_modulus_bounds_GPa": [16.5, 19.0], "universal_anisotropy_index": 1.2, "bulk_over_shear_modulus": 1.81, "young_moduli_along_x_y_z_GPa": [62.2, 62.2, 28.2], "linear_compressibilities_along_x_y_z_per_TPa": [4.94, 4.94, 27.1], "longitudinal_sound_speed_km_per_s": 3.82, "transverse_sound_speed_km_per_s": 2.15, "mean_sound_speed_km_per_s": 2.39, "debye_temperature_K": 268, "minimum_lattice_thermal_conductivity_W_per_m_K": 0.64}, "ground_state": {"method": "r²SCAN", "program": "dft", "energy_above_hull_meV_per_atom": 7, "magnetic_order": "none"}, "notes_on_the_results": {"notes": ["The crystal is so anisotropic that its polycrystal's bulk modulus, and what follows from that, is only a rough guide.", "The remaining notes are on the crystal's structure and ground state.", "The crystal lies 7 meV per atom above another structure of this formula, a measured one (COD 1526668) in space group Pnma."]}, "run_times": {"this_property": ["r²SCAN relaxation in a fixed cell for the elastic constants, 4 runs (12 atoms, 100 k-points, 6 steps): 13 to 16 s each on 16 vCPUs (AMD EPYC), summing to 57 s.", "r²SCAN relaxation in a fixed cell for the elastic constants (12 atoms, 100 k-points, 2 steps): 12 s on 4 vCPUs (AMD EPYC).", "Together these used 16 vCPU-minutes."]}}